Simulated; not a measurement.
{"fragment": "MoI4", "formula": "MoI4", "covered_by": "Al*, 16 in the cell, or 14.3 a nm²", "face": "Mo(110)", "about": "Part of a network of reactions for the thermal atomic layer deposition of Mo on itself. The slab was cut from the crystal at rev-vdW-DF2's lattice (a = 3.149 Å), and is 6.7 Å thick, with its lowest 50% of atoms held. In rev-vdW-DF2's tests of this slab with Cl, CO and an adatom, a finer k-mesh than the energies' moved an energy of adsorption by up to 0.03 eV (1.5%), a wider cell (where the site was the same) by 0.02 eV (0.8%), and more held layers by 0.02 eV (0.9%), where the percentages are of those energies' mean size. ", "method": "Plane-wave PAW DFT in our DFT code. rev-vdW-DF2 made the structures and vibrations, from starts that learned potentials proposed, and r²SCAN+rVV10, optB88-vdW and RPBE are single points on those structures. optB88-vdW is close kin to rev-vdW-DF2, so their agreement shows little. RPBE has no dispersion, so it binds large fragments too weakly, to the slab and to each other. A star marks what is adsorbed. Energies are electronic, with no zero-point energy unless they say so. PET-MAD ran with D3 dispersion. The slab is Mo64, with its lowest 32 atoms held, in a cell of 1.12 nm² by 25 Å, with a dipole correction. Its k-mesh is 2×2 shifted for structures and 3×3 for energies, which are extrapolated from a Gaussian smearing of 0.2 eV. Each energy had a search for lower electronic states. rev-vdW-DF2's also tested for a magnet, and the other methods have spin only where it found one. In a bond or a structure the slab's atoms are marked (s) and the layer's (l), and z is from the slab's highest atom under the layer alone. Atoms count as bonded within 1.22 times the sum of their covalent radii plus 0.1 Å, and hollows of different stacking aren't told apart. Wavenumbers are with the slab held still, so by the reduced mass the stretch of a bond to one of its atoms is too low, by up to about half where that atom is much the lighter. The layer is held still too, so the stretch of a heavy atom's bond to one of its light atoms can be several times too low. The layer serves as the surface. Its atoms stay near their places in the lowest arrangement found in which all touch the slab, and none of the slab's moves by over about 1.8 Å. Each energy is taken against that layer alone. Whatever the equation names is added to the whole layer. Whether such a layer would form, or last at a process's temperature, isn't tested here.", "the_layer_alone_in_rev-vdW-DF2": {"copies_by_their_bonds": {"Al to 3 Mo": 16}, "contacts_of_bonding_length_between_copies": {"Al–Al": 48}}, "known_errors": ["Against 9 binding energies of H, O and small molecules on Ru, Rh and Ir, derived from measurements, the mean absolute error was 0.33 eV (29% of the mean size) in rev-vdW-DF2, 0.49 (43%) in r²SCAN+rVV10, 0.33 (29%) in optB88-vdW and 0.29 (25%) in RPBE. In rev-vdW-DF2, all of them were too strong. RPBE's error is mostly that of NH₃ and two alkanes, which it binds too weakly or not at all. In rev-vdW-DF2, 7 differences between them of over 0.2 eV (0.61 on average) were 25% off, and 100% had the right sign. So rev-vdW-DF2 missed our pass mark (0.2 eV and 25%, with differences under 50% off and 85% right in sign). Trends between faces are barely tested. No measured case had a halogen, a precursor or a large ligand, or was on Mo or a compound.", "In all 26 whole reactions that were checked against tabulated enthalpies (of metal halides, carbonyls and RuO₄), all four methods put the way from the gaseous precursor to the film too far uphill, by a mean 1.6 to 1.9 eV a molecule (47% to 57% of the mean size). Their spread doesn't show this error, and how it's shared among the steps is unknown.", "That check is of clean faces. Among spectators only two values were checked, water's binding among O on Ru and CO's barrier to burning among O on Rh (with 0.44 of a layer, against the measured 0.5), and the mean absolute error was 0.18 eV (20% of the mean size) in rev-vdW-DF2, 0.33 (37%) in r²SCAN+rVV10, 0.18 (21%) in optB88-vdW and 0.27 (30%) in RPBE. These are too few for a pass.", "A lower arrangement may exist. A fragment that is no step's reactant has seldom had such a start.", "Of 161 random states and tops on covered faces, a search twice as long from another seed found one lower by over 0.1 eV for 29 (18%), by 1.12 eV at most, and only a higher one for 25. It found one for 1 of the 2 that had none.", "In 14 random cases with no spin in the narrower cells, VASP's r²SCAN+rVV10 gave the saddles' heights over their two ends within 0.008 eV of this program's on average (1.0% of their mean size), and 0.04 eV at worst."], "search": "The learned potential PET-MAD relaxed 112 starts, and then 96 changes to the lowest. The starts brought the free molecule down onto the layer, and as that could bond its centre to the surface, 72 more were docked. Another learned potential relaxed the lowest again, with more starts. DFT relaxed 5 of the proposed structures.", "reaction": "MoI4(g) → MoI4*", "its_energy_eV": {"covered": {"rev-vdW-DF2": -4.53, "r²SCAN+rVV10": -4.57, "optB88-vdW": -4.35, "RPBE": -2.63, "range": "1.94 eV, 48% of their mean size (0.22 eV without RPBE)", "signs": "agree"}}, "in_rev-vdW-DF2": {"bonded": "Mo to 4 Al; I to 1 Al (×4)", "bonds_to_the_slab_Å": {"Mo1–Al(l)": [2.61, 2.61, 2.75, 2.87], "I2–Al(l)": [2.93], "I3–Al(l)": [2.96], "I4–Al(l)": [2.96], "I5–Al(l)": [2.94]}, "own_bonds_Å": {"Mo1–I2": 2.85, "Mo1–I3": 2.84, "Mo1–I4": 2.84, "Mo1–I5": 2.85}, "bader_charge_e": -2.63, "bader_charges_e": {"Mo1": -0.65, "I2": -0.5, "I3": -0.49, "I4": -0.49, "I5": -0.5}, "work_function_eV": {"the_layer_alone": 4.59, "with_it": 4.53}, "wavenumbers_cm-1": "19 29 36 53 58 59 73 78 81 86 98 101 177 195 205", "structure_Å": "Mo1 0.00 0.00 4.14; I2 0.36 -2.75 4.82; I3 -2.69 -0.57 4.86; I4 -0.37 2.73 4.86; I5 2.71 0.58 4.82; Al(l) -1.64 1.16 2.27; Al(l) 1.00 1.30 2.10; Al(l) 1.72 -1.22 2.20; Al(l) -0.89 -1.37 2.10; Al(l) 0.08 -4.01 2.19; Al(l) -3.66 -1.45 2.20; Al(l) 0.14 3.93 2.20; Al(l) 3.81 1.26 2.19"}, "notes": ["On the clean face it relaxed to MoI2* + 2 I*."], "run_times": ["a search for a fragment's layers with the learned potential PET-MAD (82 atoms): 610 s on 16 vCPUs (AMD EPYC).", "anneals by molecular dynamics, and relaxations with a learned potential, and not DFT (80 atoms): 119 s on one shared H100.", "relaxations with a learned potential, and not DFT, 2 runs (80 to 85 atoms): 1 to 28 s each on one shared H100.", "rev-vdW-DF2 relaxation of a slab in our DFT code, 8 runs (80 to 85 atoms): 33 to 356 s each on 16 vCPUs (AMD EPYC, Intel Xeon).", "rev-vdW-DF2 single point on a slab in our DFT code, with a search for lower electronic states, 4 runs (80 to 85 atoms): 21 to 383 s each on 16 vCPUs (AMD EPYC).", "a search for a fragment's poses with the learned potential PET-MAD (85 atoms): 834 s on 16 vCPUs (AMD EPYC).", "r²SCAN+rVV10 single point on a slab in our DFT code, with a search for lower electronic states, 2 runs (80 to 85 atoms): 193 to 391 s each on 16 vCPUs (AMD EPYC, Intel Xeon).", "optB88-vdW single point on a slab in our DFT code, with a search for lower electronic states, 2 runs (80 to 85 atoms): 53 to 229 s each on 16 vCPUs (AMD EPYC, Intel Xeon).", "RPBE single point on a slab in our DFT code, with a search for lower electronic states, 2 runs (80 to 85 atoms): 50 to 59 s each on 16 vCPUs (AMD EPYC, Intel Xeon).", "rev-vdW-DF2 force constants of an adsorbate by finite differences in our DFT code (85 atoms): 739 s on 16 vCPUs (Intel Xeon)."]}